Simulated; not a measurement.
{"series": "Capture at the levels of S_O–Sn_Si in α-quartz SiO₂", "what_changes": "the charge", "about": "These values are gathered from the members' own records, and the series may have further members that aren't given here. A pair of members is compared in the methods that have both. The methods disagree on it if two put it in opposite orders, each by more than any stated margin, and it's otherwise too close to tell if one is within that margin. Signs are counted likewise. A percentage is null where the mean size is within the margin. Agreement between methods doesn't show that they're right.", "quantities": [{"quantity": "the level above the valence band, in eV", "methods_and_checks": ["DFT, in supercells of 120 to 224 sites, with the screened hybrid HSE06, r²SCAN with 1/ε∞ of exact exchange (DD-r²SCAN), the middle-range hybrid HISS and plain r²SCAN. Each has its own band edges and its own curves, along the line between the two charges' minima. A small v is a vacancy. HSE06's levels passed their lab check, missing 55 measured ones, mostly in Si, Ge and GaN, by 0.13 eV on average (10% of the gap), while HISS's and r²SCAN's failed it. HSE06's differences within a host missed by 0.14 eV, nearly their own mean size, its only three in oxides were about 0.4 eV too shallow, and no gate oxide or silicon nitride was checked."], "members": [{"member": "(+1/0)", "note": "Its own record has further notes.", "HSE06": 1.35, "DD-r²SCAN": 2.96, "HISS": 1.98, "r²SCAN": 0.61}, {"member": "(0/-1)", "note": "Its own record has further notes.", "HSE06": 6.13, "DD-r²SCAN": 7.91, "HISS": 6.99, "r²SCAN": 5.14}], "agreement": {"margin": 0.03, "all methods": {"on_each_member's_sign": {"agree": 2, "disagree": 0}, "on_each_pair's_order": {"agree": 1, "disagree": 0}}, "DD-r²SCAN against HSE06": {"on_each_member's_sign": {"agree": 2, "disagree": 0}, "on_each_pair's_order": {"agree": 1, "disagree": 0}, "mean_difference": 1.7, "mean_absolute_difference_as_percent_of_the_mean_size": 45.3, "mean_absolute_difference_in_changes_between_members_as_percent_of_their_mean_size": 3.6}, "HISS against HSE06": {"on_each_member's_sign": {"agree": 2, "disagree": 0}, "on_each_pair's_order": {"agree": 1, "disagree": 0}, "mean_difference": 0.745, "mean_absolute_difference_as_percent_of_the_mean_size": 19.9, "mean_absolute_difference_in_changes_between_members_as_percent_of_their_mean_size": 4.8}, "r²SCAN against HSE06": {"on_each_member's_sign": {"agree": 2, "disagree": 0}, "on_each_pair's_order": {"agree": 1, "disagree": 0}, "mean_difference": -0.865, "mean_absolute_difference_as_percent_of_the_mean_size": 23.1, "mean_absolute_difference_in_changes_between_members_as_percent_of_their_mean_size": 5.2}}}, {"quantity": "the mean of the two charges' relaxation energies, in eV", "methods_and_checks": ["DFT, in supercells of 120 to 224 sites, with the screened hybrid HSE06, r²SCAN with 1/ε∞ of exact exchange (DD-r²SCAN), the middle-range hybrid HISS and plain r²SCAN. Each has its own band edges and its own curves, along the line between the two charges' minima. A small v is a vacancy. These missed their lab check: 20 in HSE06, mostly in GaN, were too large by 0.17 eV on average (53% of their mean), as an offset and not a factor, though changes within a host were good to 28%."], "members": [{"member": "(+1/0)", "note": "Its own record has further notes. r²SCAN's rests on an extended curve.", "HSE06": 1.12, "DD-r²SCAN": 1.24, "HISS": 1.21, "r²SCAN": 1.0}, {"member": "(0/-1)", "note": "Its own record has further notes.", "HSE06": 1.76, "DD-r²SCAN": 2.01, "HISS": 1.95, "r²SCAN": 1.69}], "agreement": {"margin": 0.03, "all methods": {"on_each_member's_sign": {"agree": 2, "disagree": 0}, "on_each_pair's_order": {"agree": 1, "disagree": 0}}, "DD-r²SCAN against HSE06": {"on_each_member's_sign": {"agree": 2, "disagree": 0}, "on_each_pair's_order": {"agree": 1, "disagree": 0}, "mean_difference": 0.185, "mean_absolute_difference_as_percent_of_the_mean_size": 12.8, "mean_absolute_difference_in_changes_between_members_as_percent_of_their_mean_size": 20.3}, "HISS against HSE06": {"on_each_member's_sign": {"agree": 2, "disagree": 0}, "on_each_pair's_order": {"agree": 1, "disagree": 0}, "mean_difference": 0.14, "mean_absolute_difference_as_percent_of_the_mean_size": 9.7, "mean_absolute_difference_in_changes_between_members_as_percent_of_their_mean_size": 15.6}, "r²SCAN against HSE06": {"on_each_member's_sign": {"agree": 2, "disagree": 0}, "on_each_pair's_order": {"agree": 1, "disagree": 0}, "mean_difference": -0.095, "mean_absolute_difference_as_percent_of_the_mean_size": 6.6, "mean_absolute_difference_in_changes_between_members_as_percent_of_their_mean_size": 7.8}}}]}